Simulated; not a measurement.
{"formula": "LaBiOSe2", "space_group": "P4/nmm", "property": "point defect", "of": {"defect": "O vacancy"}, "method": {"name": "r²SCAN+rVV10 supercell at one k-point, searched from several starting structures in PBEsol, corrected for its size, and set against HSE06's band edges", "program": "VASP 6.6.1, with our DFT code for the band edges and the permittivity, and pydefect 0.10.1 for the correction", "known_error": "Seven anion vacancies' levels were 0.6 eV from measured ones on average; formation energies were 0.5 eV off for Schottky and Frenkel pairs, nearly all in halides, and a like calculation of neutral oxygen vacancies was 0.8 eV off."}, "notes": ["Charges from +2 to 0 were calculated, in a supercell of 80 atoms whose images lie 11.7 Å apart. There, at one mean-value k-point, away from Γ, VASP relaxed five defect structures with PBEsol, and then, with r²SCAN+rVV10, the best at each charge that the defect held. A relaxation stops, often at its first step in the second functional, once it is predicted to gain under 4 meV more in the first or 8 meV in the second, and that gain is counted. One that runs out of steps may have up to 50 meV left. The size correction (after Kumagai and Oba) uses a static permittivity taken as 20 to over 200 by axis. In our DFT code's perturbation theory with r²SCAN a polar vibration is imaginary, at 30i cm⁻¹, so the crystal has no static permittivity of its own, and that vibration is taken as real and very soft.", "The remaining notes are on the crystal's structure and ground state.", "The ground state's two gaps alone don't show whether spin–orbit coupling has inverted the bands.", "Without spin–orbit coupling, the gap in r²SCAN+rVV10 of a compound of Pb, Bi or Po can be far wider than the real one, as it is in PbTe and Bi₂Te₃.", "With spin–orbit coupling a gap in r²SCAN+rVV10 is usually too narrow, unless the bands are inverted, so it needn't be nearer the real one than the gap without."], "caution": "Some of these results are doubtful; see the notes after them.", "structure": {"origin_choice": 2, "cell": {"a": 4.122, "c": 14.644}, "sites": [["La", "2c", 0.25, 0.25, 0.0829], ["Bi", "2c", 0.25, 0.25, 0.6328], ["O", "2a", 0.75, 0.25, 0], ["Se", "2c", 0.25, 0.25, 0.3978], ["Se", "2c", 0.25, 0.25, 0.8121]], "relaxed_in": "r²SCAN+rVV10", "starting_structure": "a calculated one from the Materials Project"}, "values": {"host_band_gap_eV": 1.02, "stable_charges": [2, 1, 0], "further_charges_may_be_stable": true, "transition_levels": [{"charges": "+2/+1", "above_valence_band_eV": 1.01, "below_conduction_band_eV": 0.0, "kind": "shallow donor"}, {"charges": "+1/0", "above_valence_band_eV": 1.01, "below_conduction_band_eV": 0.0, "kind": "shallow donor"}], "formation_energy_with_fermi_level_at_valence_band_top_eV": {"+2": -1.31, "+1": -0.3, "0": 0.71}, "formation_energy_with_fermi_level_in_mid_gap_eV": -0.3, "growth_for_these_energies": {"favours_the_defect": "most", "chemical_potentials_from_elements_at_0_K_eV": {"O": -3.44}, "in_equilibrium_with": ["elemental Bi", "solid Bi₂Se₃ from the Materials Project", "solid La₁₀OSe₁₄ from the Materials Project"]}, "opposite_growth": {"chemical_potentials_from_elements_at_0_K_eV": {"O": -2.16}, "in_equilibrium_with": ["solid Bi₂Se₃ from the Materials Project", "solid La₄O₄Se₃ from the Materials Project", "solid LaBiO₂Se from our own calculations"], "adds_to_formation_energy_eV": 1.28}}, "ground_state": {"method": "r²SCAN+rVV10", "program": "our DFT code", "energy_above_hull_meV_per_atom": 0, "magnetic_order": "none"}, "notes_on_the_results": {"notes": ["By its imaginary polar vibration the perfect crystal would distort at 0 K, and these numbers are for the undistorted form.", "Aligned by the mean electrostatic potential, HSE06's valence-band top lies 0.13 eV below r²SCAN+rVV10's, and its conduction-band bottom 0.02 eV above r²SCAN+rVV10's, whose gap is 0.87 eV with the supercell's settings. These values leave out spin–orbit coupling, which narrows the ground state's gap by 0.54 eV. Unless it is said below, a deep level stays put while those edges move, so its depth changes by that edge's shift.", "The level (+2/+1) is shallow: no deeper state of its electron was found by a search that began in PBEsol, and a hydrogen-like model with a calculated band mass of 0.21 free-electron masses binds it by under 0.01 eV. The level (+1/0) is shallow: no deeper state of its electron was found by a search that began in PBEsol, and a hydrogen-like model with a calculated band mass of 0.21 free-electron masses binds it by under 0.01 eV.", "At a charge of +2, its 4 nearest La (at first 2.39 Å away) move about 0.25 Å outwards, and its 4 nearest O (at first 2.91 Å away) move about 0.15 Å inwards.", "No run was made at a negative charge, since the search stops where PBEsol shows no level of the defect's own for more electrons, so such a state isn't ruled out.", "O₂ is taken as no richer than at 1000 K and 1 bar, and all else is at 0 K. With the Fermi level less than 0.66 eV above the valence-band top its energy is below zero, so it would form until it had pushed the Fermi level back."]}, "run_times": {"this_property": ["Our DFT code, r²SCAN single point, 2 runs (10 atoms): 10 s (32 k-points) and 21 s (243 k-points) on 4 vCPUs (AMD EPYC).", "Our DFT code, r²SCAN single point with band energies, 4 runs (10 atoms): from 10 s (98 k-points, bands at 4 k-points) to 30 s (128 k-points, bands at 79 k-points) on 4 vCPUs (AMD EPYC), summing to 79 s.", "Our DFT code, HSE06 single point with band energies (10 atoms, 98 k-points, bands at 3 k-points): 2.5 min on 16 vCPUs (Intel Xeon).", "Our DFT code, r²SCAN DFPT Γ-point phonons, permittivity and Born charges with their ground state (10 atoms, 128 k-points, 432-point k-mesh for the density and further k-points of its own for the field's response): 6.7 min on 4 vCPUs (Intel Xeon 6975P-C).", "Our DFT code, r²SCAN DFPT Γ-point phonons with their ground state (10 atoms, 392 k-points): 6 s on one H100 GPU.", "pydefect, finite-size charge corrections, 4 runs: 3 s each on 4 vCPUs (Intel Xeon), summing to 12 s.", "Its runs, timed or not, include those on the perfect crystal, and any on an element, but not those behind its hull of competing phases."]}}